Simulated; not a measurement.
{"formula": "BiCuF6", "space_group": "R-3", "property": "electronic permittivity and Born charges", "method": {"name": "HSE06 perturbation theory, with the ions held, on the structure from r²SCAN, in its magnetic order and averaged over that order's domains", "program": "dft", "known_error": "In our tests of HSE06 on 15 magnetic insulators, beside four in which it gave no value or didn't finish, the electronic permittivity was typically 6% from the measured one, and no crystal's mean error was much over 10%, except in two compounds of Eu, whose values were 20 and 51% too high."}, "notes": ["The indices and the reflectance, at normal incidence, hold well below the gap and above the vibrations, and the polarisability is by Clausius and Mossotti's relation. A single permittivity is a mean over directions, and the single index and the reflectance follow from the mean electronic permittivity. The principal indices are listed lowest first, and the birefringence is their spread.", "Tensors have x along a and y in the plane of a and b, and a Born tensor is that of the atom at its site's listed position, with a row for each direction of the field.", "The structure's stability wasn't tested in HSE06.", "The values leave out spin–orbit coupling.", "The remaining notes are on the crystal's structure and ground state.", "r²SCAN can choose the wrong magnetic order, or give one to a crystal that really has none."], "caution": "Some of these results are doubtful; see the notes after them.", "structure": {"cell": {"a": 5.244, "c": 14.45}, "sites": [["Bi", "3a", 0, 0, 0], ["Cu", "3b", 0, 0, 0.5], ["F", "18f", 0.0365, 0.3773, 0.2432]], "relaxed_in": "r²SCAN", "starting_structure": "a calculated one, made by putting other elements into a structure from the Materials Project or the Crystallography Open Database and relaxing it with the learned potential PET-OMat"}, "values": {"electronic_permittivity": 3.86, "refractive_index": 1.97, "principal_refractive_indices": [1.934, 1.934, 2.027], "birefringence": 0.093, "reflectance_below_the_gap": 0.106, "electronic_polarisability_Å3_per_formula_unit": 13.4, "electronic_permittivity_tensor": [[3.74, 0, 0], [0, 3.74, 0], [0, 0, 4.11]], "born_charges_e": [{"site": "Bi", "mean": 4.97, "tensor": [[4.81, -0.63, 0], [0.63, 4.81, 0], [0, 0, 5.29]]}, {"site": "Cu", "mean": 3.25, "tensor": [[3.1, 0.93, 0], [-0.93, 3.1, 0], [0, 0, 3.55]]}, {"site": "F", "mean": -1.37, "tensor": [[-1.68, -0.73, 1.11], [-0.63, -0.95, 0.67], [1.08, 0.68, -1.47]]}]}, "ground_state": {"method": "r²SCAN", "program": "dft", "energy_above_hull_meV_per_atom": 31, "magnetic_order": "antiferromagnetic"}, "notes_on_the_results": {"notes": ["Where the gap without exact exchange is narrow or closed, as it is here, HSE06's electronic permittivity can be far off. In our test on PbS, as HSE06 relaxed it, it was 24% too low.", "The remaining notes are on the crystal's structure and ground state.", "In its magnetic order, a distortion strains the crystal by up to 0.3%, which is averaged out in the structure that is given.", "Without a U, the gap in r²SCAN of a compound with moments on an open d shell can be several times too narrow."]}, "run_times": {"this_property": ["HSE06 single point (16 atoms, 48 k-points, spin-polarised): 49 s on 16 vCPUs (AMD EPYC).", "HSE06 DFPT permittivity and Born charges with their ground state (16 atoms, 48 k-points, further k-points of its own for the field's response, spin-polarised): 6.3 min on 32 vCPUs (AMD EPYC).", "Together these used 3.6 vCPU-hours."]}}